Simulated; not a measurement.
{"formula": "Al2HfO5", "space_group": "Cmcm", "property": "surface energy and band edges", "of": {"face": "(0 1 1)", "termination": "O, with HfO at 0.66 Å beneath it as cut"}, "method": {"name": "r²SCAN on a slab", "program": "dft"}, "notes": ["The cut isn't flat, but goes round some atoms.", "The cut breaks 11.8 Al–O (1.81 to 2.22 Å) and 3.9 Hf–O (2.25 Å) bonds per nm², for the two new faces together.", "The slab is bare and stoichiometric. A learned potential (PET-OMat) chose its cut and starting positions, from which r²SCAN relaxed it.", "The values leave out spin–orbit coupling.", "The remaining notes are on the crystal's structure and ground state.", "The gap in r²SCAN is typically 20 to 30% too narrow, by our tests."], "caution": "Some of these results are doubtful; see the notes after them.", "values": {"surface_energy_J_per_m2": null, "ionisation_energy_eV": null, "electron_affinity_eV": null}, "structure": {"cell": {"a": 3.634, "b": 9.515, "c": 10.216}, "sites": [["Al", "8f", 0, 0.1368, 0.0474], ["Hf", "4c", 0, 0.8119, 0.25], ["O", "4c", 0, 0.2224, 0.25], ["O", "8f", 0, 0.0403, 0.6127], ["O", "8f", 0, 0.3102, 0.5618]], "relaxed_in": "r²SCAN", "starting_structure": "a calculated one from the Materials Project", "slab": {"atoms": 48, "thickness_A": 10.4, "surface_cell": {"a": 3.63, "b": 13.96, "gamma": 90.0}}}, "ground_state": {"method": "r²SCAN", "program": "dft", "energy_above_hull_meV_per_atom": 96, "magnetic_order": "none"}, "notes_on_the_results": {"notes": ["More than 3.5 Å below the face, neighbouring atoms move 0.6 Å against each other as the slab relaxes, so it may no longer be a piece of this crystal. So its figures are unreliable, and none is given as a value."], "on_the_method": {"known_error": "None applies, since it gives no value."}}, "run_times": {"this_property": ["The learned potential PET-OMat, first guess at the structure, which DFT may not use (16 atoms): 10 s on 4 vCPUs (AMD EPYC).", "The learned potential PET-OMat, screening and relaxations of candidate slabs, 4 runs: from 81 s (at most 128 atoms, 1 face) to 12 min (at most 128 atoms, 14 faces) on 16 vCPUs (AMD EPYC), summing to 20 min.", "r²SCAN relaxation in a fixed cell, 2 runs (48 atoms, 10 k-points, cell with vacuum): 54 s (5 steps) and 58 s (8 steps) on 4 vCPUs (Intel Xeon 6975P-C).", "r²SCAN single point, 4 runs: from 11 s (16 atoms, 84 k-points) to 53 s (48 atoms, 12 k-points, cell with vacuum) on 4 vCPUs (Intel Xeon), summing to 2.1 min.", "r²SCAN relaxation in a fixed cell, 3 runs (cell with vacuum): from 35 s (80 atoms, 10 k-points, 7 steps) to 53 s (144 atoms, 4 k-points, 7 steps) on 16 vCPUs (AMD EPYC), summing to 2.1 min.", "r²SCAN single point, 4 runs (cell with vacuum): from 19 s (80 atoms, 12 k-points) to 31 s (144 atoms, 6 k-points) on 16 vCPUs (AMD EPYC), summing to 98 s.", "r²SCAN single point, 2 runs: 14 s (16 atoms, 84 k-points) and 25 s (48 atoms, 8 k-points, cell with vacuum) on 4 vCPUs (AMD EPYC).", "r²SCAN single point with band energies, 2 runs (cell with vacuum): 54 s (80 atoms, 12 k-points, bands at 21 k-points) and 79 s (144 atoms, 6 k-points, bands at 12 k-points) on 16 vCPUs (AMD EPYC).", "r²SCAN single point with band energies, 2 runs (16 atoms, bands at 1 k-point): 6 s (30 k-points) and 9 s (54 k-points) on 4 vCPUs (AMD EPYC).", "HSE06 single point with band energies (16 atoms, 30 k-points, bands at 5 k-points): 11 s on 16 vCPUs (AMD EPYC).", "HSE06 single point, 2 runs (cell with vacuum): 76 s (48 atoms, 8 k-points) and 3.0 min (96 atoms, 4 k-points) on 16 vCPUs (AMD EPYC).", "Together these used 8.4 vCPU-hours.", "These runs were for 3 cuts of its faces together."]}}